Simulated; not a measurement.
{"formula": "PbNb2O6", "space_group": "R3", "property": "band gap under pressure", "method": {"name": "r²SCAN, from cells of slightly less and more volume with the shape and atoms relaxed, at 0 K", "program": "dft", "known_error": "In our tests of r²SCAN on nine mostly stiff crystals without moments, the gap's dE/d ln V was on average 1.0 eV from the measured one and its dE/dP 7 meV per GPa, though a soft crystal's error per GPa can be many times that."}, "notes": ["The slopes leave out spin–orbit coupling, which can change them.", "The remaining notes are on the crystal's structure and ground state.", "The crystal's structure is within 0.1 Å of space group R-3.", "In a wide-gap oxide of Ti, V, Nb, Ta, Mo or W, the gap in r²SCAN is typically 0 to 15% below the measured edge of absorption, by our tests."], "caution": "Some of these results are doubtful; see the notes after them.", "values": {"gap_slope_with_pressure_meV_per_GPa": null, "gap_slope_with_log_volume_eV": null, "least_direct_gap_slope_with_log_volume_eV": null, "hydrostatic_bulk_modulus_GPa": null}, "structure": {"cell": {"a": 10.515, "c": 11.62}, "sites": [["Pb", "3a", 0, 0, 0], ["Pb", "3a", 0, 0, 0.3177], ["Pb", "3a", 0, 0, 0.6392], ["Nb", "9b", 0.0043, 0.6526, 0.838], ["Nb", "9b", 0.0186, 0.3377, 0.1352], ["O", "9b", 0.0017, 0.2806, 0.3173], ["O", "9b", 0.0283, 0.5143, 0.4545], ["O", "9b", 0.0546, 0.669, 0.9892], ["O", "9b", 0.0951, 0.1908, 0.1304], ["O", "9b", 0.1808, 0.362, 0.5184], ["O", "9b", 0.1917, 0.0962, 0.5099]], "relaxed_in": "r²SCAN", "starting_structure": "a calculated one from the Materials Project"}, "ground_state": {"method": "r²SCAN", "program": "dft", "energy_above_hull_meV_per_atom": 0, "band_gap_eV": 3.17, "band_gap_with_spin_orbit_eV": 3.15, "magnetic_order": "none"}, "notes_on_the_results": {"notes": ["Under pressure the structure rearranges, with atoms moving by up to 0.14 Å, so the numbers that follow may be far off, and don't count as results. With 2% less and more volume (steps of 0.02 in ln V), and the shape and atoms relaxed, the pressure changes by +1.50 and −1.20 GPa, which is a bulk modulus of 67.5 GPa. Each 1% of volume changes a by 0.26% and c by 0.48%. The r²SCAN gap changes by −12 meV when squeezed and by +7 meV when stretched, so dE/d ln V is 0.48 eV and dE/dP is −7.2 meV per GPa. The least direct gap changes by −22 meV when squeezed and by +20 meV when stretched, so its dE/d ln V is 1.06 eV and its dE/dP is −15.8 meV per GPa.", "Its elastic constants didn't settle whether the structure is mechanically stable, and these results are for it with its symmetry kept."]}, "run_times": {"this_property": ["r²SCAN relaxation in a fixed cell, 5 runs (27 atoms, 5×5×5 k-mesh): from 18 s (1 step) to 80 s (6 steps) on 16 vCPUs (AMD EPYC), summing to 4.5 min.", "r²SCAN single point with band energies, 3 runs (27 atoms, 32 k-points, bands at 31 k-points): 13 to 14 s each on 16 vCPUs (AMD EPYC), summing to 40 s.", "Together these used 82 vCPU-minutes."]}}